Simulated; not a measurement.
{"formula": "LaCu2AlS4", "space_group": "I222", "property": "dielectric response", "method": {"name": "r²SCAN perturbation theory, at 0 K", "program": "dft", "known_error": "In our tests against measurements, in r²SCAN, electronic permittivities over 5, in transition metals' compounds, were typically 16% too high (12 crystals)."}, "notes": ["In our tests on crystals that have gaps under 1.5 eV and no Pb or Bi, the electronic permittivity was up to 40% off.", "Our six compounds of Cu had electronic permittivities 15 to 38% too high.", "The indices and the reflectance, at normal incidence, hold well below the gap and above the vibrations, and the polarisability is by Clausius and Mossotti's relation. A single permittivity is a mean over directions, and the single index and the reflectance follow from the mean electronic permittivity. The principal indices are listed lowest first, and the birefringence is their spread.", "Tensors have x along a and y in the plane of a and b, and a Born tensor is that of the atom at its site's listed position, with a row for each direction of the field.", "The listed frequencies are harmonic, at Γ and transverse, with each degenerate set given once, and a negative one is imaginary. Stability away from Γ wasn't calculated.", "The remaining notes are on the crystal's structure and ground state.", "r²SCAN puts Cu's and Ag's filled d levels too high, so such a compound's gap is typically 0.6 to 1.1 eV too narrow, and can close."], "caution": "Some of these results are doubtful; see the notes after them.", "structure": {"cell": {"a": 6.307, "b": 6.649, "c": 7.507}, "sites": [["La", "2a", 0, 0, 0], ["Cu", "4j", 0, 0.5, 0.1818], ["Al", "2c", 0, 0, 0.5], ["S", "8k", 0.2088, 0.1925, 0.3276]], "relaxed_in": "r²SCAN", "starting_structure": "a calculated one from the Alexandria database"}, "values": {"static_permittivity": null, "electronic_permittivity": 7.9, "ionic_permittivity": null, "refractive_index": 2.81, "principal_refractive_indices": [2.72, 2.834, 2.875], "birefringence": 0.155, "reflectance_below_the_gap": 0.226, "electronic_polarisability_Å3_per_formula_unit": 26.2, "static_permittivity_tensor": null, "electronic_permittivity_tensor": [[8.03, 0, 0], [0, 8.26, 0], [0, 0, 7.4]], "born_charges_e": [{"site": "La", "mean": 4.67, "tensor": [[3.93, 0, 0], [0, 5.03, 0], [0, 0, 5.03]]}, {"site": "Cu", "mean": 0.85, "tensor": [[1.11, -0.33, 0], [-0.59, 0.96, 0], [0, 0, 0.48]]}, {"site": "Al", "mean": 2.63, "tensor": [[2.93, 0, 0], [0, 2.36, 0], [0, 0, 2.61]]}, {"site": "S", "mean": -2.25, "tensor": [[-2.27, -0.86, -0.31], [-0.54, -2.33, 0.09], [-0.45, -0.02, -2.15]]}], "infrared_active_frequencies_cm-1": [-40, -24, 70, 77, 79, 140, 145, 174, 184, 190, 256, 290, 312, 319, 443, 444, 452], "permittivity_that_each_adds": null, "other_optical_frequencies_cm-1": [73, 187, 234, 342], "highest_polar_longitudinal_frequency_cm-1": 474}, "ground_state": {"method": "r²SCAN", "program": "dft", "energy_above_hull_meV_per_atom": 78, "magnetic_order": "none"}, "notes_on_the_results": {"notes": ["The least direct gap is only 0.83 eV in r²SCAN, whose gaps are usually too narrow, so the electronic permittivity and the figures that grow with it may be too large. In our tests r²SCAN's ε∞ was 7% above measurement in GaAs, but 29% in Cu₂O, whose band edge has d states.", "The static permittivity is too unsure to count as a result. A vibration at Γ is imaginary, at 40i cm⁻¹, so in r²SCAN the crystal would distort, unless zero-point motion or heat holds it. The ions' response holds only at a minimum. Moving the atoms along the vibration at 40i cm⁻¹ would lower the space group to C2. From the electrons and the real vibrations alone, the static permittivity would be 16.9 along a, 20.2 along b and 15.5 along c, with a mean of 17.5. That leaves out a polar vibration that came out imaginary or at zero, so a real crystal's value may be far higher for a field along that vibration's dipole.", "The lowest optical vibration's kinetic energy is 91% Cu, and the highest one's 58% Al and 42% S."]}, "run_times": {"this_property": ["r²SCAN DFPT Γ-point phonons, permittivity and Born charges with their ground state (8 atoms, 144 k-points, further k-points of its own for the field's response): 42 s on 16 vCPUs (Intel Xeon).", "r²SCAN DFPT Γ-point phonons with their ground state (8 atoms, 576 k-points): 72 s on 16 vCPUs (Intel Xeon).", "Together these used 30 vCPU-minutes."]}}